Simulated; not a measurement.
{"formula": "RhSi4P4", "space_group": "P1", "property": "relaxed structure and formation energy", "method": {"name": "r²SCAN", "program": "dft", "known_error": "On compounds other than oxides and halides in our tests, it missed measured formation enthalpies by 0.06 eV per atom and volumes by 1.6% on average. Its competing phases and elements may have used any of our builds. Put on one zero, their energies agreed within 0.13 meV per atom in nine of ten, but about one magnetic run in fifty ended in another state."}, "notes": ["A learned potential took the relaxation's first steps, and DFT finished it. No distortion of lower symmetry was looked for, except any that an order of spins or orbitals brings, so the crystal may be unstable against one.", "The hull is built from a list of measured and predicted phases of these elements, in the same method. Most of those were relaxed by a learned potential and then loosely by DFT, which in a few left the potential's cell as it was.", "In our tests the cohesive energies of 22 transition metals missed by 0.4 eV per atom on average, and a compound carries its elements' errors in proportion.", "The states at the Fermi level are averaged over about 0.1 eV.", "A label such as Si1 counts that element's sites, in the structure's order.", "The formation energy is relative to fcc Rh, diamond Si and black P (measured enthalpies usually start from red P or else from white P, which lies higher).", "Our list of phases has no other structure of this formula, so none was compared."], "structure": {"cell": {"a": 4.974, "b": 5.701, "c": 6.215, "alpha": 84.54, "beta": 67.32, "gamma": 70.11}, "sites": [["Rh", "1a", 0, 0, 0], ["Si", "1a", 0.2357, 0.351, 0.4362], ["Si", "1a", 0.3571, 0.595, 0.8888], ["Si", "1a", 0.6753, 0.7741, 0.231], ["Si", "1a", 0.8463, 0.9741, 0.6923], ["P", "1a", 0.1665, 0.024, 0.3222], ["P", "1a", 0.3442, 0.236, 0.7605], ["P", "1a", 0.6202, 0.4199, 0.1263], ["P", "1a", 0.767, 0.6496, 0.5706]], "relaxed_in": "r²SCAN", "before_relaxation": {"source": "a calculated one from the Alexandria database", "space_group": "P1", "cell": {"a": 4.991, "b": 5.726, "c": 6.219, "alpha": 84.79, "beta": 67.75, "gamma": 70.37}, "sites": [["Rh", "1a", 0, 0, 0], ["Si", "1a", 0.2342, 0.3522, 0.4336], ["Si", "1a", 0.3545, 0.5941, 0.886], ["Si", "1a", 0.6722, 0.7744, 0.2308], ["Si", "1a", 0.8449, 0.9739, 0.6902], ["P", "1a", 0.165, 0.0216, 0.3209], ["P", "1a", 0.3424, 0.2339, 0.7589], ["P", "1a", 0.6204, 0.418, 0.1244], ["P", "1a", 0.7652, 0.6472, 0.5699]]}}, "values": {"formation_energy_eV_per_atom": -0.348, "energy_above_hull_meV_per_atom": 77, "cohesive_energy_eV_per_atom": 4.53, "band_gap_eV": 0.0, "states_at_fermi_level_per_eV_per_atom": 0.39, "unenhanced_sommerfeld_coefficient_mJ_per_K2_per_mol_of_atoms": 0.93, "density_g_per_cm3": 3.69, "volume_Å3_per_atom": 16.97, "magnetic_order": "none", "dimensions_of_bonding": 3, "is_polar": true, "nearest_neighbours_Å": {"Si–P": 2.23, "Rh–Si": 2.35}, "neighbours": {"Rh": "3 Si (2 at 2.35 and 1 at 2.37 Å) and 3 P (1 at 2.46, 1 at 2.47 and 1 at 2.49 Å)", "Si1": "4 P at 2.23 to 2.27 Å [SiP₄ tetrahedron, angles 104 to 120°]", "Si2, Si3 and Si4": "3 P at 2.27 to 2.33 Å and 1 Rh at 2.35 to 2.37 Å [SiP₃, with angles of 92 to 110°]", "P1, P2 and P3": "3 Si at 2.23 to 2.33 Å and 1 Rh at 2.46 to 2.49 Å", "P4": "4 Si (1 at 2.26, 1 at 2.27 and 2 at 2.32 Å)"}, "shortest_distances_of_other_pairs_Å": {"Si–Si": 3.09}, "lowest_mixture_of_other_formulas": [{"formula": "RhSi3P3", "space_group": "Cm", "share_of_atoms": 0.778, "formation_energy_eV_per_atom": -0.495, "structure_is_from": "our own calculations"}, {"formula": "SiP", "space_group": "Cmc2_1", "share_of_atoms": 0.222, "formation_energy_eV_per_atom": -0.182, "structure_is_from": "the Materials Project"}], "energy_above_that_mixture_meV_per_atom": 77}, "notes_on_the_results": {"notes": ["Through its 3 P, Rh shares corners with 9 Si. Through its 4 P, Si1 shares corners with 3 Rh and 9 Si (Si–P–Si 93 to 122°). Through their 3 P, Si2 to Si4 each share corners with 2 Rh and 7 Si (Si–P–Si 93 to 122°).", "No lower state came from starting with parallel or opposed spins."]}, "run_times": {"relaxation_and_ground_state": ["The learned potential PET-MAD, first guess at the structure, which DFT may not use (9 atoms): 13 s on 4 vCPUs (AMD EPYC).", "r²SCAN single point, 2 runs (9 atoms): 15 s (210 k-points, light settings) and 19 s (75 k-points, spin-polarised) on 4 vCPUs (AMD EPYC).", "r²SCAN single point, 9 runs: from 6 s (9 atoms, 240 k-points, light settings) to 18 s (18 atoms, 126 k-points, spin-polarised, light settings) on 16 vCPUs (AMD EPYC), summing to 1.9 min.", "r²SCAN relaxation (9 atoms, 280 k-points, 7 steps): 18 s on 16 vCPUs (AMD EPYC).", "r²SCAN single point with band energies (9 atoms, 320 k-points, bands at 817 k-points): 21 s on 16 vCPUs (AMD EPYC).", "Together these used 43 vCPU-minutes."]}}